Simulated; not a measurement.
{"formula": "Tl4SiS4", "space_group": "Cc", "property": "point defect", "of": {"defect": "S vacancy", "site": ["S", "4a", 0.3523, 0.3484, 0.6271]}, "method": {"name": "r²SCAN+rVV10 supercell at one k-point, searched from several starting structures in PBEsol, corrected for its size, and set against HSE06's band edges", "program": "VASP 6.6.1, with our DFT code for the band edges and the permittivity, and pydefect 0.10.1 for the correction", "known_error": "Seven anion vacancies' levels were 0.6 eV from measured ones on average; formation energies were 0.5 eV off for Schottky and Frenkel pairs, nearly all in halides, and a like calculation of neutral oxygen vacancies was 0.8 eV off."}, "notes": ["Charges from +4 to −4 were calculated, in a supercell of 54 atoms whose images lie 11.2 Å apart. There, at one mean-value k-point, away from Γ, VASP relaxed 21 defect structures with PBEsol, and then, with r²SCAN+rVV10, the best at each charge that the defect held. A relaxation stops, often at its first step in the second functional, once it is predicted to gain under 4 meV more in the first or 8 meV in the second, and that gain is counted. One that runs out of steps may have up to 50 meV left. The size correction (after Kumagai and Oba) uses a static permittivity of 20 to 35 by axis. Of three sites it is on the one that is lowest at a charge of +2, by 0.12 and 0.23 eV in PBEsol. Its other charges were started only there, and on another site its levels may differ. Of the four sites that S has, only three were calculated.", "The remaining notes are on the crystal's structure and ground state.", "The gap in r²SCAN+rVV10 is typically 20 to 30% too narrow, by our tests.", "With spin–orbit coupling a gap in r²SCAN+rVV10 is usually too narrow, so it needn't be nearer the real one than the gap without."], "caution": "Some of these results are doubtful; see the notes after them.", "values": {"stable_charges": null, "transition_levels": null, "formation_energy_with_fermi_level_at_valence_band_top_eV": null, "formation_energy_with_fermi_level_in_mid_gap_eV": null}, "structure": {"cell": {"a": 12.526, "b": 11.184, "c": 7.513, "beta": 112.79}, "sites": [["Tl", "4a", 0, -0.0022, 0], ["Tl", "4a", 0.0902, 0.2909, 0.4738], ["Tl", "4a", 0.1625, 0.374, 0.9953], ["Tl", "4a", 0.2967, 0.1133, 0.9042], ["Si", "4a", 0.3731, 0.2102, 0.4487], ["S", "4a", 0.2066, 0.1475, 0.2644], ["S", "4a", 0.3523, 0.3484, 0.6271], ["S", "4a", 0.456, 0.2779, 0.2709], ["S", "4a", 0.4693, 0.0641, 0.6211]], "relaxed_in": "r²SCAN+rVV10", "starting_structure": "a calculated one from the Materials Project"}, "ground_state": {"method": "r²SCAN+rVV10", "program": "our DFT code", "energy_above_hull_meV_per_atom": 0, "magnetic_order": "none"}, "notes_on_the_results": {"notes": ["The band edges are HSE06's, by our DFT code, 2.4 eV apart. Aligned by the mean electrostatic potential, HSE06's valence-band top lies 0.21 eV below r²SCAN+rVV10's, and its conduction-band bottom 0.12 eV above r²SCAN+rVV10's, whose gap is 2.11 eV with the supercell's settings. These values leave out spin–orbit coupling, which narrows the ground state's gap by 0.27 eV. Unless it is said below, a deep level stays put while those edges move, so its depth changes by that edge's shift.", "The defect's levels aren't settled, since at a charge of +4 the whole cell rearranged. Started from the same rearrangement, the perfect supercell gains nothing that matters in PBEsol, so the rearrangement is the defect's own, and reaches too far for this cell.", "The study goes on without counting those runs of the defect, so none of the numbers below is settled. That leaves no calculated state at a charge of +4, though one there may be stable. It may lie far lower, so any formation energy below may be far too high, and any charge beyond those that were calculated is a guess. As the Fermi level rises through the gap, the defect's charge goes from +2 to 0, then −1, then −2, then −4. (+2/0) lies 1.21 eV above the valence-band top and 1.24 eV below the conduction-band bottom. It takes more than one electron at once (negative U), and there the charge +1 lies 0.15 eV higher. (0/−1) lies 1.97 eV above the valence-band top and 0.48 eV below the conduction-band bottom. (−1/−2) lies 2.05 eV above the valence-band top and 0.40 eV below the conduction-band bottom. (−2/−4) lies 2.30 eV above the valence-band top and 0.15 eV below the conduction-band bottom. It takes more than one electron at once, but there the charge −3 lies 0.00 eV higher, so near that a negative U isn't shown.", "At a charge of +2, its nearest Si (at first 2.13 Å away) moves about 0.6 Å outwards. At a charge of 0, its nearest Si (at first 2.13 Å away) moves about 0.15 Å inwards. At a charge of −1, with one unpaired electron and 40% of the atoms' spin on two Tl, one Tl atom nearby moves 2.1 Å towards the site, and then has 1 Si at 2.89 Å, 1 S at 2.94 Å and 3 Tl at 3.44 Å. At a charge of −2, one Tl atom nearby moves 2.1 Å towards the site, and then has 1 Si at 2.86 Å, 1 S at 3.04 Å and 3 Tl at 3.36 to 3.44 Å. At a charge of −4, one Tl atom nearby moves 2.5 Å, into the empty site, and then has 1 Si at 2.68 Å and 2 Tl at 3.15 to 3.21 Å.", "Formation energy, not settled: 1.21 eV with the Fermi level in mid-gap (−1.20 eV at the valence-band top and 0.04 eV at the conduction-band bottom), under the conditions of growth that favour the defect most, with a chemical potential, counted from the element at 0 K, of −1.41 eV for S, in equilibrium with elemental Si and elemental Tl. Under the conditions that favour it least, it costs 1.41 eV more. Where the energy is below zero, the defect would form until it had moved the Fermi level.", "At a charge of +1 the defect can capture a hole from the valence-band top, which frees 1.35 eV. Its luminescence isn't settled, since its levels aren't, so these numbers are only for information. The atoms then move, by 29.1 amu^½ Å in mass-weighted distance, and give 1.09 eV to phonons, so the emission peaks at 0.27 eV. Of that relaxation, 0.18 eV is the correction for the cell's size, mostly for the ions' polarisation beyond it. The motion and its forces are only those within the cell. By the forces that set off that motion, the phonons' mean energy is 24 meV, and so the Huang–Rhys factor is 45. That makes the band 0.38 eV wide at half its height in the cold, and 0.58 eV at 300 K. The two states' parabolas cross 0.02 eV up, which is the classical barrier to capture without light. Any error in HSE06's gap passes into these energies. This capture is at the level (+2/+1), 1.35 eV above the valence-band top and 1.09 eV below the conduction-band bottom. That isn't among the levels above, since the state at a charge of +1 misses being stable by 0.15 eV where it comes nearest. In that state, with one unpaired electron and 34% of the atoms' spin on one Si, its nearest Si (at first 2.13 Å away) moves about 0.1 Å outwards.", "At a charge of +4 at least one starting structure didn't settle, or rearranged the whole cell, and is left out. The spin isn't settled, since with two unpaired electrons the charge of −2 lies only about 0.15 eV higher than with none. That near the conduction-band bottom, and at so high a charge, (−2/−4) may not lie in the gap at all, given the error of the correction for the cell's size.", "Each charge's spin was chosen at a k-point that splits degenerate levels, and in PBEsol unless another came close there, so a higher one may be the true one. At a charge of −4 it has in effect become Tl on S's site beside a vacancy of Tl. No barrier to that change was calculated, so a plain vacancy may persist, with other levels. Only the nearest neighbours are listed, so longer bonds may be left out."]}, "run_times": {"this_property": ["Our DFT code, r²SCAN single point (18 atoms, 24 k-points): 22 s on 4 vCPUs (AMD EPYC).", "Our DFT code, r²SCAN single point (18 atoms, 80 k-points): 15 s on 16 vCPUs (AMD EPYC).", "Our DFT code, r²SCAN single point with band energies, 3 runs (18 atoms, 24 k-points): from 13 s (bands at 27 k-points) to 25 s (bands at 68 k-points) on 16 vCPUs (AMD EPYC), summing to 58 s.", "Our DFT code, HSE06 single point with band energies (18 atoms, 3×3×3 k-mesh, bands at 3 k-points): 2.0 min on 16 vCPUs (AMD EPYC).", "Our DFT code, r²SCAN single point with band energies (18 atoms, 36 k-points, bands at 4 k-points): 28 s on 4 vCPUs (Intel Xeon).", "Our DFT code, r²SCAN DFPT Γ-point phonons, permittivity and Born charges with their ground state (18 atoms, 36 k-points, further k-points of its own for the field's response): 93 s on 16 vCPUs (Intel Xeon).", "Our DFT code, r²SCAN DFPT Γ-point phonons with their ground state (18 atoms, 120 k-points): 92 s on 16 vCPUs (AMD EPYC).", "pydefect, finite-size charge corrections, 28 runs: 2 to 4 s each on 4 vCPUs, summing to 66 s.", "Its runs, timed or not, include those on the perfect crystal, and any on an element, but not those behind its hull of competing phases."]}}